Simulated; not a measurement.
{"formula": "Ca2CoNi2As3", "space_group": "Immm", "property": "Bader charges", "method": {"name": "r²SCAN, with Bader's analysis of the density", "program": "our DFT code", "known_error": "In our tests on over 100 crystals, our DFT code's and VASP's mean charges of an element differed by 0.01 e in the median, and by about 0.3 e at most, in perchlorates, where our DFT code's match a calculation with all the electrons."}, "notes": ["Sites are numbered by element in the order of the structure's list, and are given only where an element's atoms differ by 0.05 e or more.", "A Bader charge is not an oxidation state: in a salt it's usually smaller, and in an alloy it also counts how the atoms share the space.", "Our own script averages the atoms' charges, and gives any maximum of the density on a bond between two like atoms of a non-metal or metalloid to those atoms.", "Electrons between the atoms, as in an electride, count as an atom's unless the density has a maximum there.", "The remaining notes are on the crystal's structure and ground state.", "r²SCAN puts the magnetic metals Cr, Fe and Co too low in energy beside many of their compounds, so one that has been made can seem unstable, most of all where that element is among its competing phases.", "r²SCAN can give a metal moments that are too large, or that the real one lacks, and can choose the wrong order."], "caution": "The crystal's structure or ground state is in some doubt; see the notes after the results.", "structure": {"cell": {"a": 3.999, "b": 4.007, "c": 34.305}, "sites": [["Ca", "4i", 0, 0, 0.0713], ["Ca", "4j", 0.5, 0, 0.3236], ["Co", "4i", 0, 0, 0.2507], ["Ni", "2b", 0, 0.5, 0.5], ["Ni", "2d", 0.5, 0, 0.5], ["Ni", "4i", 0, 0, 0.3919], ["As", "4i", 0, 0, 0.4587], ["As", "4j", 0.5, 0, 0.1378], ["As", "4j", 0.5, 0, 0.2162]], "relaxed_in": "r²SCAN", "starting_structure": "a calculated one, made by putting other elements into a structure from the Materials Project or the Crystallography Open Database and relaxing it with the learned potential PET-OMat"}, "values": {"mean_charges_e": {"Ca": 1.41, "Co": 0.0, "Ni": -0.2, "As": -0.8}, "charges_of_unlike_sites_e": {"Ni1": -0.05, "Ni2": -0.03, "Ni3": -0.36, "As1": -0.77, "As2": -0.99, "As3": -0.66}, "mean_basin_volumes_Å3": {"Ca": 13.0, "Co": 13.1, "Ni": 15.8, "As": 22.2}}, "ground_state": {"method": "r²SCAN", "program": "our DFT code", "energy_above_hull_meV_per_atom": 41, "magnetic_order": "ferromagnetic", "kind_of_order_is_decided_in_this_method": false}, "notes_on_the_results": {"notes": ["The remaining notes are on the crystal's structure and ground state.", "The magnetic order is undecided, since the lowest states are too close to rank with confidence."]}, "run_times": {"this_property": ["Our DFT code, r²SCAN single point with Bader charges (32 atoms, 200 k-points, spin-polarised): 7.1 min on 16 vCPUs (AMD EPYC)."]}}